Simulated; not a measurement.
{"formula": "Tb3NS3", "space_group": "Pnma", "property": "effective masses", "method": {"name": "r²SCAN without spin–orbit coupling or phonons, as the bare bands' conductivity masses, averaged over each edge's carriers at 300 K", "program": "Our DFT code and BoltzTraP2 26.3.1", "known_error": "We have no test with 4f electrons in the core, and in our tests against HSE06 with spin–orbit coupling, r²SCAN's mean masses were 8% off for the electrons of 12 semiconductors and 13% off for the holes of nine, which were mostly too light."}, "notes": ["A carrier's mass is the harmonic mean over directions.", "The distance to the next band is the least at one k-point, among the states within 0.1 eV of the edge.", "Real 4f levels, which are left out, can lie within the gap, and then take the place of a band edge.", "The remaining notes are on the crystal's structure and ground state.", "Tb is calculated as trivalent, with its 4f electrons held in the core, so their moment and levels are left out. Its PAW file is pslibrary's, regenerated with an added f projector that was set by agreement with VASP.", "The gap in r²SCAN is typically 20 to 30% too narrow, by our tests."], "caution": "The crystal's structure or ground state is in some doubt; see the notes after the results.", "values": {"electron_mass_mₑ": 0.52, "electron_masses_by_direction_mₑ": {"along b": 0.27, "along c": 0.89, "along a": 1.2}, "electron_density_of_states_mass_mₑ": 0.63, "effective_density_of_conduction_states_at_300_K_per_cm3": 1.3e+19, "conduction_bottom_at": "Γ", "distance_to_the_next_conduction_band_eV": 0.29, "hole_mass_mₑ": 1.4, "hole_masses_by_direction_mₑ": {"along c": 0.83, "along b": 2.2, "along a": 2.3}, "hole_density_of_states_mass_mₑ": 1.7, "effective_density_of_valence_states_at_300_K_per_cm3": 5.7e+19, "valence_top_at": "Γ", "distance_to_the_next_valence_band_eV": 0.0}, "structure": {"cell": {"a": 11.979, "b": 3.843, "c": 12.904}, "sites": [["Tb", "4c", 0.048, 0.25, 0.1434], ["Tb", "4c", 0.0668, 0.25, 0.6317], ["Tb", "4c", 0.2115, 0.25, 0.86], ["N", "4c", 0.0349, 0.25, 0.7982], ["S", "4c", 0.0931, 0.25, 0.4], ["S", "4c", 0.2759, 0.25, 0.1919], ["S", "4c", 0.3671, 0.25, 0.4908]], "relaxed_in": "r²SCAN", "starting_structure": "a calculated one from the Materials Project"}, "ground_state": {"method": "r²SCAN", "program": "our DFT code", "energy_above_hull_meV_per_atom": 3, "magnetic_order_without_4f_moments": "none"}, "notes_on_the_results": {"notes": ["The remaining notes are on the crystal's structure and ground state.", "Learned potentials relaxed some other structures of this formula and put them higher, and DFT didn't calculate them, so one may still be lower."]}, "run_times": {"this_property": ["Our DFT code, r²SCAN single point with band energies, 6 runs (28 atoms, 20 k-points): from 13 s (bands at 28 k-points) to 51 s (bands at 320 k-points) on 16 vCPUs (AMD EPYC), summing to 3.7 min.", "BoltzTraP2, band interpolation and Boltzmann transport (28 atoms, 10 bands, 612 irreducible k-points): 16 s on 4 vCPUs (Intel Xeon).", "Together these used 61 vCPU-minutes."]}}